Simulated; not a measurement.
{"formula": "Ca3MgSn2", "space_group": "Ibam", "property": "band gap", "method": {"name": "HSE06, without phonons or spin–orbit coupling, but for the values that name the coupling", "program": "dft", "known_error": "In our tests on 27 semiconductors to which it gave under 1 eV, HSE06 missed the measured gap by 0.2 eV on average."}, "notes": ["HSE06's band edges were sought on its k-mesh, at points where the ground state's bands lie at or near their edges, and where its own levels pointed to a narrower gap. So a place that symmetry doesn't fix is usually taken from those bands, and is only rough.", "The change that spin–orbit coupling makes to the gap is from HSE06 made self-consistent with it.", "In our tests on 16 gaps under 4 eV, HSE06 with the coupling was 0.2 eV narrower than measured on average, and it can be 1 eV narrower in an ionic crystal.", "Coordinates of k are in the reciprocal axes of the conventional cell."], "structure": {"cell": {"a": 6.885, "b": 15.825, "c": 6.721}, "sites": [["Ca", "4a", 0, 0, 0.25], ["Ca", "8j", 0.2206, 0.3229, 0], ["Mg", "4b", 0.5, 0, 0.25], ["Sn", "8j", 0.24, 0.6217, 0]], "relaxed_in": "r²SCAN", "starting_structure": "a calculated one from the Alexandria database"}, "values": {"band_gap_eV": 0.5, "gap_type": "indirect", "valence_top_at": "Γ", "conduction_bottom_at": "near k = (0, 1, 0.13)", "least_direct_gap_eV": 0.6, "least_direct_gap_at": "Γ", "band_gap_with_spin_orbit_eV": 0.44, "least_direct_gap_with_spin_orbit_eV": 0.54}, "ground_state": {"method": "r²SCAN", "program": "dft", "energy_above_hull_meV_per_atom": 74, "band_gap_eV": 0.46, "band_gap_with_spin_orbit_eV": 0.4, "magnetic_order": "none"}, "run_times": {"this_property": ["HSE06 single point with band energies, 2 runs (12 atoms): 12 s (16 k-points, bands at 1 k-point) and 17 s (48 k-points, bands at 5 k-points) on 16 vCPUs (AMD EPYC).", "HSE06+SOC single point with band energies (12 atoms, 16 k-points, bands at 1 k-point): 38 s on 32 vCPUs (AMD EPYC).", "Together these used 28 vCPU-minutes."]}}